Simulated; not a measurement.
{"formula": "C4H8AgN3S", "space_group": "P2_1/m", "property": "effective masses", "method": {"name": "r²SCAN+rVV10 without spin–orbit coupling or phonons, as the bare bands' conductivity masses, averaged over each edge's carriers at 300 K", "program": "The DFT code and BoltzTraP2 26.3.1"}, "notes": ["A carrier's mass is the harmonic mean over directions.", "The distance to the next band is the least at one k-point, among the states within 0.1 eV of the edge.", "Coordinates of k are in the reciprocal axes of the conventional cell.", "The remaining notes are on the crystal's structure and ground state.", "r²SCAN+rVV10 puts Cu's and Ag's filled d levels too high, so such a compound's gap is typically 0.6 to 1.1 eV too narrow, and can close."], "caution": "Some of these results are doubtful; see the notes after them.", "values": {"electron_mass_mₑ": 5.1, "electron_masses_by_direction_mₑ": {"at 6° from the normal to the bc plane": 2.5, "along b": 10, "at 6° from c": 10}, "electron_mass_within_layers_mₑ": 4.0, "electron_density_of_states_mass_mₑ": 7.9, "effective_density_of_conduction_states_at_300_K_per_cm3": 5.5e+20, "conduction_bottom_at": "zone-boundary point k = (0, 0.5, 0.5)", "distance_to_the_next_conduction_band_eV": 0.0, "hole_mass_mₑ": 11, "hole_masses_by_direction_mₑ": {"along b": 8.9, "at 10° from [10−1]": 11, "at 11° from [101]": 14}, "hole_mass_within_layers_mₑ": 12, "hole_density_of_states_mass_mₑ": 12, "effective_density_of_valence_states_at_300_K_per_cm3": 1.1e+21, "valence_top_at": "near k = (0.34, 0, −0.25)", "distance_to_the_next_valence_band_eV": 0.0}, "structure": {"cell": {"a": 6.942, "b": 14.713, "c": 7.06, "beta": 88.99}, "sites": [["Ag", "2e", 0.1018, 0.25, 0.4536], ["Ag", "2e", 0.379, 0.25, 0.128], ["C", "2e", 0.3017, 0.25, 0.6651], ["C", "2e", 0.8411, 0.25, 0.3166], ["C", "4f", 0.1932, 0.6082, 0.1703], ["C", "4f", 0.2574, 0.008, 0.6846], ["C", "4f", 0.4074, 0.0227, 0.226], ["N", "2e", 0.4157, 0.25, 0.7847], ["N", "2e", 0.6973, 0.25, 0.2338], ["N", "4f", 0.3755, 0.5666, 0.2168], ["N", "4f", 0.4189, 0.5513, 0.7227], ["H", "4f", 0.0966, 0.6118, 0.2944], ["H", "4f", 0.1221, 0.5702, 0.0591], ["H", "4f", 0.1346, 0.5345, 0.6495], ["H", "4f", 0.2229, 0.6767, 0.1205], ["H", "4f", 0.2189, 0.0487, 0.8093], ["H", "4f", 0.2888, 0.0537, 0.5658], ["H", "4f", 0.3956, 0.6192, 0.7254], ["H", "4f", 0.485, 0.6103, 0.2423], ["S", "4f", 0.2263, 0.0988, 0.1779]], "relaxed_in": "r²SCAN+rVV10", "starting_structure": "a measured one from the Crystallography Open Database"}, "ground_state": {"method": "r²SCAN+rVV10", "program": "dft", "energy_above_hull_meV_per_atom": 180, "magnetic_order": "none"}, "notes_on_the_results": {"notes": ["Two bands meet at the conduction bottom, to within 5 meV.", "HSE06 puts the valence top at Γ, so the holes' masses may differ from these.", "The remaining notes are on the crystal's structure and ground state.", "Its volume ends 7% smaller than in the measured structure from which it began. The calculation leaves out thermal and zero-point expansion."], "on_the_method": {"known_error": "We have no test on bands as narrow as its electrons' and holes', whose masses depend strongly on the functional, and whose real carriers often hop as small polarons."}}, "run_times": {"this_property": ["r²SCAN+rVV10 single point with band energies, 6 runs (68 atoms, 16 k-points): from 13 s (bands at 2 k-points) to 2.2 min (bands at 320 k-points) on 16 vCPUs (AMD EPYC), summing to 6.5 min.", "BoltzTraP2, band interpolation and Boltzmann transport (68 atoms, 12 bands, 443 irreducible k-points): 4 s on 4 vCPUs (Intel Xeon).", "Together these used 1.7 vCPU-hours."]}}